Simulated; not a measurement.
{"step": "CH3C(CH2)(CH3)NH2* + O* → CH3C(CH)(CH3)NH2* + OH*", "face": "Ru(0001)", "about": "Part of a network of reactions for the thermal atomic layer deposition of Ru on itself. The slab was cut from the crystal at rev-vdW-DF2's lattice (a = 2.711, c = 4.276 Å), and is 6.4 Å thick, with its lowest 50% of atoms held. In rev-vdW-DF2's tests of this slab with Cl, CO and an adatom, a finer k-mesh than the energies' moved an energy of adsorption by up to 0.01 eV (0.5%), a wider cell (where the site was the same) by 0.01 eV (0.6%), and more held layers by 0.07 eV (3.3%), where the percentages are of those energies' mean size.", "method": "Plane-wave PAW DFT in our DFT code. rev-vdW-DF2 made the structures and vibrations, from starts that learned potentials proposed, and r²SCAN+rVV10, optB88-vdW and RPBE are single points on those structures. optB88-vdW is close kin to rev-vdW-DF2, so their agreement shows little, and RPBE has no dispersion, so it binds large fragments too weakly. A star marks what is adsorbed. Each fragment is alone in its cell on a clean face, where a film that grows is crowded and rough. Energies are electronic, with no zero-point energy unless they say so. The slab is Ru64, with its lowest 32 atoms held, in a cell of 1.02 nm² by 25 Å, with a dipole correction. Its k-mesh is 2×2 shifted for structures and 3×3 shifted for energies, which are extrapolated from a Gaussian smearing of 0.2 eV. Each energy had a search for lower electronic states. rev-vdW-DF2's also tested for a magnet, and the other methods have spin only where it found one. Wavenumbers are with the slab held still, so by the reduced mass the stretch of a bond to one of its atoms is too low, by up to about half where that atom is much the lighter. Reactants and products are each at their lowest found, and apart, from runs that aren't among those timed here. Atoms count as bonded within 1.22 times the sum of their covalent radii plus 0.1 Å, and hollows of different stacking aren't told apart.", "search": "The learned potential PET-MAD began 18 scans and 40 guesses with the bonds half made, and refined the lowest, which it also tried at 24 other places. Another learned potential climbed from 32 copies of the lowest tops. DFT tried 3 of the lowest paths, and a lower one may exist. Moves between sites and conformers are taken to be faster than the step. One calculator jumped between all these structures, which is the likely cause of any warning on its trajectory's energy.", "known_errors": ["Against 15 barriers of small molecules on Ru, Rh, Ir and NiAl, derived from measurements (three are those of functionals that match molecular beams, one of them RPBE), the mean absolute error was 0.41 eV (46% of the mean size) in rev-vdW-DF2, 0.50 (55%) in r²SCAN+rVV10, 0.35 (39%) in optB88-vdW and 0.16 (18%) in RPBE. On average rev-vdW-DF2 put the 7 from the gas 0.56 eV (77%) too low, the 5 splittings on the surface 0.29 eV (31%) too low and the 3 recombinations 0.28 eV (22%) too high. In rev-vdW-DF2, 29 differences between them of over 0.2 eV (0.87 on average) were 58% off, and 86% had the right sign. So rev-vdW-DF2 missed our pass mark (0.2 eV and 25%, with differences under 50% off and 85% right in sign). RPBE met it. Trends between faces are barely tested. No measured case had a halogen, a precursor or a large ligand, or was on Mo or a silicide.", "A random 162 steps were searched again on PET-MAD alone, about three times as hard and from another seed. In rev-vdW-DF2 its top was over 0.1 eV lower (about 14% of a typical barrier) in 24, and that much higher in 11. Only 10 of the lower ones were converged saddles that lead to the products, and those were at most 0.5 eV lower.", "As a test of the program alone, VASP made r²SCAN+rVV10 single points on the same structures for 1099 steps of smaller fragments without spin. Its barriers differed from our DFT code's by a mean 0.004 eV (0.6% of their mean size), and by at most 0.03."], "outcome": "The top is a saddle that was converged on DFT's forces, with a negative curvature along its mode. DFT relaxations from its two sides gave the structures before and after it. Those could stop at 0.05 eV/Å, so either may be a shelf and no true minimum.", "top_above_the_reactants_eV": {"rev-vdW-DF2": 1.36, "r²SCAN+rVV10": 1.45, "optB88-vdW": 1.42, "RPBE": 1.4, "range": "0.09 eV, 6% of their mean size (0.09 eV without RPBE)"}, "reaction_energy_eV": {"rev-vdW-DF2": 0.4, "r²SCAN+rVV10": 0.44, "optB88-vdW": 0.44, "RPBE": 0.43, "range": "0.04 eV, 9% of their mean size (0.04 eV without RPBE)", "signs": "agree"}, "rates": {"about": "By transition-state theory, at kT/h over the highest in free energy of the top and the two sides, with no tunnelling, diffusion or count of equivalent paths. Where two fragments meet, a constant is per site, and is to be multiplied by both coverages. The adsorbate's atoms vibrate harmonically on a rigid slab, with imaginary modes and those under 50 cm⁻¹ raised to that, which understates the entropy of what is loosely bound.", "°C": [200, 300, 400], "forward": {"rev-vdW-DF2_zero_point_change_to_the_top_eV": -0.14, "rev-vdW-DF2_prefactor_over_the_top_at_300_°C_per_s": "1.1e+13", "log10_rate_constant_per_s": {"rev-vdW-DF2": [-0.1, 2.3, 3.9], "r²SCAN+rVV10": [-1.1, 1.5, 3.2], "optB88-vdW": [-0.7, 1.7, 3.5], "RPBE": [-0.5, 2.0, 3.7], "range": [1.0, 0.8, 0.7], "range_without_RPBE": [1.0, 0.8, 0.7]}}, "backward": {"rev-vdW-DF2_zero_point_change_to_the_top_eV": -0.08, "rev-vdW-DF2_prefactor_over_the_top_at_300_°C_per_s": "3.1e+12", "log10_rate_constant_per_s": {"rev-vdW-DF2": [3.2, 4.8, 5.9], "r²SCAN+rVV10": [2.6, 4.4, 5.6], "optB88-vdW": [3.0, 4.6, 5.8], "RPBE": [3.1, 4.8, 5.9], "range": [0.6, 0.4, 0.3], "range_without_RPBE": [0.6, 0.4, 0.3]}}}, "in_rev-vdW-DF2": {"apart": {"CH3C(CH2)(CH3)NH2*": "C to 2 Ru; H to 1 Ru; N to 1 Ru", "O*": "O to 3 Ru", "CH3C(CH)(CH3)NH2*": "C to 3 Ru; N to 1 Ru", "OH*": "O to 3 Ru"}, "along_the_path": {"before": {"eV_against_the_top_on_the_structures_mesh": -1.16, "parting_C1–H2_Å": 1.13, "forming_H2–O16_Å": 2.42, "bonded": "C to 1 Ru; N to 1 Ru; O to 3 Ru"}, "top": {"eV_against_the_top_on_the_structures_mesh": 0.0, "parting_C1–H2_Å": 1.56, "forming_H2–O16_Å": 1.27, "bonded": "C to 2 Ru; H to 1 Ru; N to 1 Ru; O to 3 Ru"}, "after": {"eV_against_the_top_on_the_structures_mesh": -0.75, "parting_C1–H2_Å": 3.06, "forming_H2–O16_Å": 0.97, "bonded": "C to 2 Ru; N to 1 Ru; O to 3 Ru"}}, "at_the_top": {"bonds_to_the_slab_Å": {"C1–Ru(s)": [2.15, 2.18], "H2–Ru(s)": [1.85], "N13–Ru(s)": [2.19], "O16–Ru(s)": [2.06, 2.12, 2.16]}, "own_bonds_Å": {"C1–C4": 1.54, "C4–C5": 1.54, "C4–C9": 1.53, "C4–N13": 1.51}, "bader_charge_e": -0.88, "bader_charges_e": {"C1": -0.44, "C4": 0.32, "C5": 0.01, "C9": 0.01, "N13": -0.97, "O16": -0.94}, "work_function_eV": {"clean": 5.3, "with_it": 4.15}, "d_band_centre_of_the_bonded_atoms_when_clean_eV": -1.46, "largest_move_of_a_slab_atom_Å": 0.1, "wavenumbers_cm-1": "1517i 55 87 105 203 229 252 264 289 314 319 371 407 426 483 543 553 592 694 751 882 904 916 979 982 1023 1039 1111 1183 1208 1253 1343 1365 1419 1428 1445 1447 1499 1560 2823 2909 2927 2977 2993 3012 3016 3313 3387", "structure_Å": "C1 0.00 0.00 1.78; H2 -1.05 1.15 1.80; H3 -0.79 -0.61 2.27; C4 1.02 0.41 2.85; C5 0.36 1.24 3.96; H6 -0.09 2.16 3.54; H7 1.09 1.53 4.73; H8 -0.44 0.66 4.44; C9 1.70 -0.83 3.45; H10 0.94 -1.52 3.85; H11 2.37 -0.54 4.28; H12 2.27 -1.37 2.68; N13 2.10 1.26 2.21; H14 1.94 2.25 2.42; H15 3.02 1.02 2.58; O16 -1.96 1.96 1.41; Ru(s) 0.79 -1.09 0.06; Ru(s) -0.47 1.19 0.04; Ru(s) 2.20 1.22 0.02; Ru(s) -3.31 1.18 0.06; Ru(s) -1.89 3.60 0.07"}}, "run_times": ["a search for a fragment's poses with the learned potential PET-MAD (79 atoms): 735 s on 16 vCPUs (AMD EPYC).", "a search for a step's saddles with the learned potential PET-MAD (80 atoms): 1,717 s on 16 vCPUs (AMD EPYC).", "rev-vdW-DF2 search for a saddle and its ends in our DFT code, with the learned potential PET-MAD choosing the steps (80 atoms): 951 s on 16 vCPUs (AMD EPYC).", "rev-vdW-DF2 relaxation of a slab in our DFT code (64 atoms): 29 s on 16 vCPUs (AMD EPYC).", "rev-vdW-DF2 single point on a slab in our DFT code, with a search for lower electronic states, 3 runs (64 to 80 atoms): 18 to 381 s each on 16 vCPUs (AMD EPYC).", "r²SCAN+rVV10 single point on a slab in our DFT code, with a search for lower electronic states, 2 runs (64 to 80 atoms): 115 to 242 s each on 16 vCPUs (AMD EPYC).", "optB88-vdW single point on a slab in our DFT code, with a search for lower electronic states, 2 runs (64 to 80 atoms): 35 to 84 s each on 16 vCPUs (AMD EPYC).", "RPBE single point on a slab in our DFT code, with a search for lower electronic states, 2 runs (64 to 80 atoms): 31 to 58 s each on 16 vCPUs (AMD EPYC).", "searches for saddles and their ends with a learned potential, and not DFT (80 atoms): 14 s on one shared H100.", "rev-vdW-DF2 force constants of an adsorbate by finite differences in our DFT code, 3 runs (80 atoms): 629 to 728 s each on 16 vCPUs (AMD EPYC)."]}